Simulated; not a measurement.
{"formula": "CoNi15", "space_group": "P4/mmm", "property": "Bader charges", "method": {"name": "r²SCAN, with Bader's analysis of the density", "program": "our DFT code", "known_error": "In our tests on over 100 crystals, our DFT code's and VASP's mean charges of an element differed by 0.01 e in the median, and by about 0.3 e at most, in perchlorates, where our DFT code's match a calculation with all the electrons."}, "notes": ["A Bader charge is not an oxidation state: in a salt it's usually smaller, and in an alloy it also counts how the atoms share the space.", "Our own script averages the atoms' charges, and gives any maximum of the density on a bond between two like atoms of a non-metal or metalloid to those atoms.", "Electrons between the atoms, as in an electride, count as an atom's unless the density has a maximum there.", "The remaining notes are on the crystal's structure and ground state.", "r²SCAN puts the magnetic metals Cr, Fe and Co too low in energy beside many of their compounds, so one that has been made can seem unstable, most of all where that element is among its competing phases.", "r²SCAN can give a metal moments that are too large, or that the real one lacks, and can choose the wrong order."], "structure": {"cell": {"a": 4.923, "c": 6.963}, "sites": [["Co", "1a", 0, 0, 0], ["Ni", "1b", 0, 0, 0.5], ["Ni", "1c", 0.5, 0.5, 0], ["Ni", "1d", 0.5, 0.5, 0.5], ["Ni", "2e", 0, 0.5, 0.5], ["Ni", "2f", 0, 0.5, 0], ["Ni", "8r", 0.2499, 0.2499, 0.2496]], "relaxed_in": "r²SCAN", "starting_structure": "a guess, made by putting other elements into another crystal's structure, and relaxing or resizing it with learned potentials"}, "values": {"mean_charges_e": {"Co": 0.21, "Ni": -0.01}, "mean_basin_volumes_Å3": {"Co": 10.3, "Ni": 10.6}}, "ground_state": {"method": "r²SCAN", "program": "our DFT code", "energy_above_hull_meV_per_atom": 5, "magnetic_order": "ferromagnetic"}, "notes_on_the_results": {"notes": ["The remaining notes are on the crystal's structure and ground state.", "The crystal's relaxation began in space group Pm-3m with 16 atoms in the primitive cell, and didn't keep that symmetry."]}, "run_times": {"this_property": ["Our DFT code, r²SCAN single point with Bader charges (32 atoms, 432 k-points, spin-polarised): 2.5 min on 16 vCPUs (AMD EPYC)."]}}